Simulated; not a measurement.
{"guest": "Sn", "face": "W(110)", "about": "Sn in place of W, from the face inwards. That bears on whether it gathers at the face of a growing film of W, or is buried in it.", "method": "Plane-wave PAW DFT in VASP 6.6.1, with its usual datasets at 450 eV. rev-vdW-DF2 made the structures, from the proposals of the learned potential PET-MAD. RPBE, BEEF-vdW and r²SCAN+rVV10 are single points on those, with all lengths scaled to each one's own lattice. The face is an ideal one, in a small cell with no other defect, and energies are electronic unless they say otherwise. The slab is W48, 11.1 Å thick with its lowest 16 atoms held, in a cell of 0.57 nm² by 24.7 Å. Its k-mesh is 3×3 for structures and 5×5 for energies, which are extrapolated from a Gaussian smearing of 0.2 eV, and have a dipole correction. The slab's runs have no spin, and each state was tested for a magnet from one start in rev-vdW-DF2. Against rev-vdW-DF2's, lengths are +0.8% in RPBE, +0.5% in BEEF-vdW, -0.1% in r²SCAN+rVV10. The guest is counted from solid α-Sn, and the atom that it replaces from solid W.", "search": "One W atom was replaced in each of 3 of its planes. At each site, PET-MAD relaxed 32 starts up to 1.5 Å off the site, and DFT the lowest one or two that stayed within 2.4 Å of it and left the other atoms on theirs. Any structure in which whole planes of the film had slid was set aside, even if lower, since these values are for the unfaulted film. The guest may be lower between the atoms, on top of the face, or where a neighbour has filled the site, none of which is sought here, and nor is any barrier.", "known_errors": ["Our check against measurements, mostly quoted ones, had only lone atoms in pure metals, with no halogen and only two on a lattice site. It added the interstitials' zero-point energies. For the deepest H's energy against the enthalpy of solution in the bulk, in 14 cases (H), rev-vdW-DF2 was off by a mean 0.11 eV (24% of their mean size), and by 21% in the changes between them, which met our mark. The first figure is 42% in RPBE, 52% in BEEF-vdW and 23% in r²SCAN+rVV10. For the face's state against the deepest, beside the enthalpy of segregation, in 15 cases (C, S, Si and H), rev-vdW-DF2 was off by a mean 0.29 eV (23% of their mean size), and by 56% in the changes between them, which missed our mark. The first figure is 25% in RPBE, 25% in BEEF-vdW and 30% in r²SCAN+rVV10. Those on a lattice site were off by 0.70 eV (50%) and 0.75 eV (79%), against measurements that we had marked beforehand as weak.", "In random samples, the differences between a case's states and tops moved by a mean 0.01 eV (1% of their mean size) and at most 0.10 eV, in 174 cases, with two more k-points each way in rev-vdW-DF2. Lone atoms' formation energies then moved by a mean 0.01 eV (1% of their mean size) and at most 0.14 eV, in 171 cases. The Bader charges' grid wasn't tested.", "Our DFT code, a second code with its own datasets, differed on the energies between states and tops by a mean 0.02 eV (1% of their mean size) and at most 0.14 eV, in 122 cases, and in r²SCAN+rVV10 by a mean 0.02 eV (1% of their mean size) and at most 0.15 eV, in 122 cases. It didn't repeat the formation energies.", "On lattice sites, a larger slab moved those differences in rev-vdW-DF2 by a mean 0.11 eV (13% of their mean size) and at most 0.53 eV, in 18 cases, and the formation energies by a mean 0.09 eV (5% of their mean size) and at most 0.59 eV, in 20 cases.", "Between the atoms, a larger slab moved those differences in rev-vdW-DF2 by a mean 0.08 eV (4% of their mean size) and at most 0.37 eV, in 9 cases, and the formation energies by a mean 0.05 eV (4% of their mean size) and at most 0.20 eV, in 9 cases.", "With three times the starts, on the same potential, 1 of 119 states and 1 of 15 tops were new or over 0.05 eV lower."], "sites": [{"site_under_the_outermost_atoms_Å": 0.0, "the_guest_lies": "in the site", "formation_energy_eV": {"rev-vdW-DF2": -1.33, "RPBE": -1.16, "BEEF-vdW": -1.24, "r²SCAN+rVV10": -1.41, "range": "0.25 eV, 19% of their mean size", "signs": "agree"}, "energy_over_that_at_4.4_Å_eV": {"rev-vdW-DF2": -3.12, "RPBE": -3.07, "BEEF-vdW": -3.12, "r²SCAN+rVV10": -3.17, "range": "0.10 eV, 3% of their mean size", "signs": "agree"}, "in_rev-vdW-DF2": {"move_off_the_site_Å": 0.64, "height_over_the_clean_face's_outermost_atoms_Å": 0.64, "nearest_neighbours_Å": {"W": [2.88, 2.88, 2.88, 2.89, 3.21, 3.21, 3.23, 3.23]}, "bader_charge_e": -0.12, "largest_move_of_a_film_atom_Å": 0.07, "it_and_its_neighbours_Å": "Sn 0.00 0.00 0.64; W 0.03 2.81 -0.02; W 2.64 0.97 -0.02; W -2.64 -0.97 -0.02; W -0.03 -2.81 -0.02; W -2.57 1.82 0.01; W 2.57 -1.82 0.01; W -1.29 0.91 -2.17; W 1.29 -0.91 -2.17"}}, {"site_under_the_outermost_atoms_Å": 2.2, "the_guest_lies": "in the site", "formation_energy_eV": {"rev-vdW-DF2": 1.96, "RPBE": 2.09, "BEEF-vdW": 2.05, "r²SCAN+rVV10": 1.95, "range": "0.14 eV, 7% of their mean size", "signs": "agree"}, "energy_over_that_at_4.4_Å_eV": {"rev-vdW-DF2": 0.17, "RPBE": 0.18, "BEEF-vdW": 0.17, "r²SCAN+rVV10": 0.19, "range": "0.02 eV, 11% of their mean size", "signs": "agree"}, "in_rev-vdW-DF2": {"move_off_the_site_Å": 0.03, "height_over_the_clean_face's_outermost_atoms_Å": -2.14, "nearest_neighbours_Å": {"W": [2.8, 2.8, 2.81, 2.81, 2.81, 2.81, 2.82, 2.82, 3.1, 3.1, 3.16, 3.16, 3.19, 3.19]}, "bader_charge_e": 0.05, "largest_move_of_a_film_atom_Å": 0.14, "it_and_its_neighbours_Å": "Sn 0.00 0.00 -2.14; W 1.39 -0.98 0.08; W -1.39 0.98 0.08; W 2.65 0.95 -2.15; W 0.02 2.81 -2.15; W -0.02 -2.81 -2.15; W -2.65 -0.95 -2.15; W 1.32 -0.93 -4.46; W -1.32 0.93 -4.46; W 1.30 1.85 -0.02; W -1.31 -1.85 -0.02; W 2.58 -1.82 -2.14; W -2.58 1.82 -2.14; W -1.30 -1.83 -4.41; W 1.30 1.83 -4.40"}}, {"site_under_the_outermost_atoms_Å": 4.4, "the_guest_lies": "in the site", "formation_energy_eV": {"rev-vdW-DF2": 1.79, "RPBE": 1.91, "BEEF-vdW": 1.88, "r²SCAN+rVV10": 1.76, "range": "0.15 eV, 8% of their mean size", "signs": "agree"}, "in_rev-vdW-DF2": {"move_off_the_site_Å": 0.0, "height_over_the_clean_face's_outermost_atoms_Å": -4.42, "nearest_neighbours_Å": {"W": [2.81, 2.81, 2.81, 2.81, 2.81, 2.81, 2.84, 2.84, 3.15, 3.15, 3.17, 3.17, 3.19, 3.19]}, "bader_charge_e": 0.01, "largest_move_of_a_film_atom_Å": 0.09, "it_and_its_neighbours_Å": "Sn 0.00 0.00 -4.42; W 1.33 -0.94 -6.70; W -1.33 0.94 -6.70; W 2.64 0.95 -4.40; W 0.01 2.81 -4.40; W -0.01 -2.81 -4.40; W -2.64 -0.95 -4.40; W -1.32 0.93 -2.09; W 1.32 -0.94 -2.09; W -1.29 -1.83 -6.64; W 1.29 1.83 -6.64; W 2.59 -1.83 -4.40; W -2.59 1.83 -4.40; W 1.29 1.83 -2.15; W -1.29 -1.83 -2.15"}}], "run_times": ["rev-vdW-DF2 single points on a crystal at several volumes in VASP, 2 runs (1 to 2 atoms): 403 to 444 s each on 16 vCPUs (AMD EPYC).", "RPBE single points on a crystal at several volumes in VASP, 2 runs (1 to 2 atoms): 21 to 39 s each on 16 vCPUs (AMD EPYC, Intel Xeon).", "BEEF-vdW single points on a crystal at several volumes in VASP, 2 runs (1 to 2 atoms): 228 to 406 s each on 16 vCPUs (Intel Xeon).", "r²SCAN+rVV10 single points on a crystal at several volumes in VASP, 2 runs (1 to 2 atoms): 94 to 303 s each on 16 vCPUs (AMD EPYC).", "a search with the learned potential PET-MAD, 4 runs (48 atoms): 38 to 45 s each on 16 vCPUs (AMD EPYC).", "rev-vdW-DF2 relaxation of a slab in VASP, with the learned potential PET-MAD choosing the steps, 5 runs (48 atoms): 717 to 1,002 s each on 16 vCPUs (AMD EPYC, Intel Xeon).", "rev-vdW-DF2 single point on a slab in VASP, with Bader's charges by critic2, 4 runs (48 atoms): 610 to 1,174 s each on 16 vCPUs (AMD EPYC, Intel Xeon).", "RPBE, BEEF-vdW and r²SCAN+rVV10 single points on a slab in VASP, 4 runs (48 atoms): 2,260 to 4,698 s each on 16 vCPUs (AMD EPYC, Intel Xeon).", "rev-vdW-DF2 test for spin in VASP, 4 runs (48 atoms): 1,117 to 1,761 s each on 16 vCPUs (AMD EPYC)."]}